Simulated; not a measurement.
{"formula": "Cs2SnTe2Se", "space_group": "C2/m", "property": "Mössbauer parameters", "of": {"nucleus": "119Sn"}, "method": {"name": "r²SCAN+rVV10", "program": "dft", "known_error": "In our tests its isomer shifts missed 27 measured ones by 0.12 mm/s on average, and its splittings were typically a quarter off, and too large for tin(II)."}, "notes": ["The parameters are for atoms at rest. Velocities are for the γ ray of 23.87 keV. The splitting has the sign of eQVzz, for the excited level's tabulated quadrupole moment Q of −132 mb (Stone, IAEA, INDC(NDS)-0833, 2021).", "The isomer shift is against CaSnO₃ or SnO₂, from the density at the nucleus by a straight line that is fitted to the measured shifts of 27 sites. How well it ranks similar crystals hasn't been tested.", "Spin–orbit coupling is left out, which can move the gradients at and beside Sn and Te. In our tests it moved some heavy elements' by next to nothing, and Bi's in Bi₂Se₃ by over half.", "The remaining notes are on the crystal's structure and ground state.", "The gap in r²SCAN+rVV10 is typically 20 to 30% too narrow, by our tests.", "With spin–orbit coupling a gap in r²SCAN+rVV10 is usually too narrow, so it needn't be nearer the real one than the gap without."], "values": {"sites": {"Sn": {"isomer_shift_mm_per_s": 1.67, "quadrupole_splitting_mm_per_s": 1.1, "Vzz_1e21_V_per_m2": -12.2, "asymmetry": 0.74, "Vzz_axis": "at 87° to its shortest bond (to Se)"}}}, "structure": {"cell": {"a": 15.243, "b": 7.713, "c": 11.091, "beta": 125.49}, "sites": [["Cs", "4i", 0.0899, 0, 0.3529], ["Cs", "4i", 0.283, 0, 0.1623], ["Sn", "4i", 0.3858, 0, 0.8133], ["Te", "4i", 0.1889, 0, 0.7566], ["Te", "4i", 0.4043, 0, 0.5868], ["Se", "4g", 0, 0.2487, 0]], "relaxed_in": "r²SCAN+rVV10", "starting_structure": "a calculated one from the Open Quantum Materials Database"}, "ground_state": {"method": "r²SCAN+rVV10", "program": "dft", "energy_above_hull_meV_per_atom": 4, "magnetic_order": "none"}, "notes_on_the_results": {"notes": ["By Löwdin's projections, Sn's valence shell holds 1.29 s and 2.17 p electrons, of which the p orbital along the axis of Vzz holds 0.79 electrons, and the two across it 0.69 each on average. These counts move charge from anions to cations, so they compare only between sites with like neighbours, and to about 0.03 electron. In our tests an imbalance of under 0.2 electron followed the gradient poorly. In a few test crystals an s electron was worth about +3.6 mm/s of shift, and a p electron −0.4."]}, "run_times": {"this_property": ["r²SCAN+rVV10 single point with electric field gradients (12 atoms, 75 k-points): 21 s on 16 vCPUs (Intel Xeon).", "r²SCAN+rVV10 single point (12 atoms, 75 k-points): 25 s on 16 vCPUs (Intel Xeon).", "Together these used 12 vCPU-minutes."]}}